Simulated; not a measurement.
{"formula": "CuBS2", "space_group": "I-42d", "property": "core-level shift in X-ray photoemission", "of": {"line": "Cu 2p", "reference": "copper, in space group 225"}, "method": {"name": "r²SCAN without spin–orbit coupling, with a core electron taken out of one atom in a supercell of 64 atoms, and the valence electrons relaxed (ΔSCF). Our own script subtracts the reference crystal's result", "program": "VASP 6.6.1, with our DFT code and pydefect 0.10.1 for a charged supercell's images", "known_error": "In our tests on 31 lines of mostly covalent crystals with a gap and no oxygen or halogen, it missed the measured shifts by 0.3 eV on average, usually too high, and by about 0.9 in diamond, AlN and ZnS, while in ionic oxides most shifts were about 1 eV too high."}, "notes": ["The hole leaves the supercell charged. The screening part includes a correction of +0.28 eV for its periodic images, with the electrons' permittivity of 7.6 to 7.9 that our DFT code gives in r²SCAN.", "Counted from the valence band's top, as the known error's measurements of such crystals are too, a shift tells as much of that top as of the atom's charge. Counted from the Fermi level, as most spectra are, the line would lie higher by up to that top's real distance from the conduction band. The top is r²SCAN's, whose error differs between kinds of state, so a small shift between two crystals with unlike tops may be the functional's.", "A positive shift is a higher binding energy than the reference's. The initial-state part is from the level's depth in the ground state, and the screening part is positive where the hole is screened less well than in the reference. Satellites, vibrations and surfaces are left out.", "The level's depth is from the crystal's own cell, and the screening part from two runs of the supercell with the same settings, with the hole and without. There the hole's atom is a species of its own, and the others may have softer PAW files.", "The reference was calculated at its measured structure.", "The remaining notes are on the crystal's structure and ground state.", "r²SCAN puts Cu's and Ag's filled d levels too high, so such a compound's gap is typically 0.6 to 1.1 eV too narrow, and can close."], "values": {"binding_energy_from_the_valence_band_top_eV": 932.61, "binding_energy_shift_eV": -0.09, "initial_state_part_eV": -1.1, "screening_part_eV": 1.01, "counted_from": "the valence band's top", "reference_counted_from": "the Fermi level"}, "structure": {"cell": {"a": 4.988, "c": 9.042}, "sites": [["Cu", "4a", 0, 0, 0], ["B", "4b", 0, 0, 0.5], ["S", "8d", 0.303, 0.25, 0.125]], "relaxed_in": "r²SCAN", "starting_structure": "a calculated one from the Materials Project"}, "ground_state": {"method": "r²SCAN", "program": "our DFT code", "energy_above_hull_meV_per_atom": 0, "magnetic_order": "none"}, "run_times": {"this_property": ["Our DFT code, r²SCAN DFPT permittivity and Born charges with their ground state (8 atoms, 200 k-points, further k-points of its own for the field's response): 10 s on 16 vCPUs (AMD EPYC).", "pydefect, image-charge correction: 2 s on 4 vCPUs (AMD EPYC).", "Its runs, timed or not, include those on its reference."]}}